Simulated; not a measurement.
{"film": "amorphous Ga–Zn oxide (Ga:Zn = 1:1)", "defect": "an oxygen vacancy", "method": "Plane-wave PAW DFT in VASP 6.6.1, with the potentials In_d, Ga_d_GW, Zn, O and H, at 450 eV, in a periodic amorphous cell of about 72 metal atoms, made self-consistent at the one k-point (¼, ¼, ¼). Each run begins with a rough one in PBEsol, which in a charged cell gives a BRMIX warning, as it starts from neutral atoms. Every run is a single point at a structure that r²SCAN relaxed in our DFT code, in a cell that a learned potential had quenched. A defect's structure is a minimum from a search about one site. It needn't be the lowest there, nor its charge the stable one. The cell has one defect for about 100 O, and a uniform background cancels any charge. Its O are matched to the perfect film's by the least movement, which also names any vacant site, and a distance from the defect is from the nearest of that site and its H. r²SCAN and LAK are meta-GGAs, and HSE06 is a screened hybrid. A shift is a core electron's binding energy, as XPS sees it, less its element's mean in the perfect cell. An initial-state shift has no hole, and is that of the depth of r²SCAN's 1s level, for the metals too. A shift with the hole comes from the cost in total energy of taking an electron from one atom's O 1s, In 3d, Ga 2p or Zn 2p shell and out of the cell, while the valence electrons relax, without spin, and the atoms and the other core electrons are held. That cost less the 1s level's depth is set against its mean over eight O, or two atoms of that metal, drawn at random from the perfect cell, and the difference is added to the initial-state shift. A defect's cell is aligned with the perfect one on the levels of the half of the atoms that lie furthest from the defect. The atoms described are any hydroxyl's O, the nearest metal to any H on metal and, where electrons are trapped, the nearby metal or pair of metals whose spheres gain most s electrons in r²SCAN. Beside an H, those must also match the metals that hold the electrons in our DFT code. If that leaves no O or no metal, the most changed one is added, which is that within 4 Å whose 1s level the defect moves most, up or down. In, Ga and Zn count as bonded to O within 2.65, 2.35 and 2.5 Å, and to H within 2.45, 2.2 and 2.25, and H to O within 1.3.", "film's_making": "The film is modelled by 8 cubic, periodic and stoichiometric cells of 162 atoms, with no surface and no hydrogen of their own. A learned potential cooled each from a melt, at 10 K/ps from 1,900 to 700 K, at no pressure. r²SCAN relaxed the cells to zero pressure, though a cube keeps a shear stress of about 1 GPa, and aged them: it put a vacancy (neutral, and +2) or a proton at each O, or a hydride beside each metal atom, relaxed, undid that and relaxed again, and kept any form that was over 0.04 eV lower with no O–O or metal–metal bond. A wider search can still find lower ones. A sputtered or ALD film isn't made so, and its structure may differ.", "known_errors": "An initial-state shift can have the wrong sign beside a defect: in our first 450 or so defects, r²SCAN's hole added 0.4 to 1.0 eV at a hydroxyl, and took 0.3 to 1.0 eV from a metal with trapped electrons, 0.2 ± 0.1 from a hydride's metal and 0.1 ± 0.2 from an O beside a vacancy. Beside a charged defect that was alone, with no free carriers, the shifts would be roughly 0.2 eV higher for each positive charge and lower for each negative one, which can be 100% of them, and that isn't added. The few drawn atoms leave the zero of the shifts with a hole unsure by about 0.04 eV, or 8% of a shift of 0.5 eV. In five defects' cells, a cutoff of 600 eV or four k-points moved r²SCAN's shifts by at most 0.01 eV, or 2% of their mean size. Between gases, such shifts were within about 5% of those of PySCF with all electrons, though each metal had only two or three gases. No larger cell was tried, and no second code has repeated a film.", "lab_check": "Against hydroxyls' measured O 1s shifts in eight crystalline hydroxides and oxyhydroxides, r²SCAN's were 14% (0.16 eV) off on average, mostly too small, which passes our bar of 25%. LAK's and HSE06's were 12% off. In amorphous InGaZnO₄, ZnGa₂O₄ and ZnAl₂O₄, seven separations of O 1s from a metal's line, less the same in that metal's own oxide, were 92% (0.23 eV) off in r²SCAN, which misses that bar, though the sources themselves scatter by 0.1 to 0.3 eV. The shifts of metal–metal bonds in GaSe and InSe had the right sign and were 33% too small, but are too few for a test. No shift at a vacancy or a hydride was checked.", "series": "XPS shifts: oxygen vacancies in amorphous Ga–Zn oxide (Ga:Zn = 1:1)", "cell": {"name": "cell 4, site 106", "atoms_with_no_defect": "Ga36 Zn36 O90", "side_Å": 12.64, "film's_density_g/cm³": 5.17}, "charge": "0", "metals_about_the_vacant_site_in_the_perfect_film": "GaZn2", "atoms_within_4_Å_of_the_defect_or_described_below,_by_their_numbers_in_this_cell,_xyz_in_Å": "the vacant site: 0.00 0.00 0.00; Zn 36: 1.37 0.21 -0.22; Ga 24: -0.47 1.13 1.15; Zn 38: -0.65 -1.56 -0.86; O 141: -0.97 2.60 0.10; O 117: 2.33 -1.27 -0.85; O 103: 1.44 1.83 -1.67; O 84: -2.03 0.62 1.96; O 128: -2.00 -2.10 0.92; Ga 33: -0.23 2.63 -1.60; O 143: 2.89 1.28 0.84; O 83: 0.50 1.92 2.60; O 122: -2.32 -1.37 -1.94; Ga 3: -3.13 -0.67 1.26; O 104: -1.34 1.78 -2.79; O 106: -0.18 -3.55 -0.47; O 73: 0.08 -2.23 -2.84; Zn 50: -2.67 0.40 -2.59; Ga 26: 2.14 2.52 2.04", "atoms": [{"line": "O 1s of atom 103", "is": "the most changed O within 4 Å", "neighbours_(and_how_many_O_each_metal_has)": "Ga at 1.85 Å (4 O), Ga at 2.00 Å (6 O), Zn at 2.04 Å (4 O), Zn at 2.18 Å (3 O)", "from_the_defect_Å": 2.87, "in_the_perfect_film": "Ga at 1.88 Å (4 O), Ga at 1.94 Å (4 O), Zn at 2.11 Å (4 O), Zn at 2.12 Å (4 O)", "moved_from_there_Å": 0.18, "initial-state_shift_in_r²SCAN_eV": 0.3, "of_which_the_change_from_the_perfect_film_eV": -0.58, "shift_with_the_hole_eV": {"r²SCAN": 0.13, "LAK": 0.13, "HSE06": 0.14}}, {"line": "Zn 2p of atom 36", "is": "a metal with a share of the trapped electrons", "neighbours": "O at 1.87, 2.13 and 2.18 Å; nearest metal Ga at 2.48 Å", "from_the_defect_Å": 1.41, "in_the_perfect_film": "O at 1.85, 1.90, 2.03 and 2.12 Å; nearest metal Zn at 2.88 Å", "moved_from_there_Å": 0.52, "s_electrons_gained_in_r²SCAN": 0.08, "initial-state_shift_in_r²SCAN_eV": 1.11, "of_which_the_change_from_the_perfect_film_eV": 1.06, "shift_with_the_hole_eV": {"r²SCAN": 0.31, "LAK": 0.27, "HSE06": 0.25}}, {"line": "Ga 2p of atom 24", "is": "a metal with a share of the trapped electrons", "neighbours": "O at 1.83, 1.87 and 1.92 Å; nearest metal Zn at 2.48 Å", "from_the_defect_Å": 1.68, "in_the_perfect_film": "O at 1.80, 1.84, 1.85 and 1.88 Å; nearest metal Zn at 3.12 Å", "moved_from_there_Å": 0.2, "s_electrons_gained_in_r²SCAN": 0.07, "initial-state_shift_in_r²SCAN_eV": 0.05, "of_which_the_change_from_the_perfect_film_eV": 0.16, "shift_with_the_hole_eV": {"r²SCAN": -0.41, "LAK": -0.44, "HSE06": -0.44}}], "other_atoms_within_4_Å": {"columns": "the atom (and its neighbours), its distance from the defect in Å, its initial-state shift in r²SCAN, and the change in that from the perfect film, in eV", "rows": ["Zn 38 (4 O, was 5 O) 1.90 0.98 0.82", "O 141 (Ga2Zn, was Ga2Zn2) 2.78 -0.14 -0.24", "O 117 (GaZn2) 2.79 -0.41 0.04", "O 84 (Ga2Zn) 2.89 -0.08 -0.05", "O 128 (GaZn3) 3.04 0.26 0.18", "Ga 33 (4 O) 3.09 0.09 -0.35", "O 143 (GaZn3) 3.27 0.38 -0.23", "O 83 (Ga3) 3.28 0.22 -0.34", "O 122 (GaZn3) 3.32 0.02 0.21", "Ga 3 (4 O) 3.44 -0.11 0.07", "O 104 (Ga2Zn) 3.57 0.36 -0.07", "O 106 (Ga2Zn2) 3.59 0.51 0.05", "O 73 (GaZn3) 3.61 0.00 0.05", "Zn 50 (4 O) 3.74 0.09 0.05", "Ga 26 (4 O) 3.88 -0.13 -0.20"]}, "initial-state_shifts_in_r²SCAN_of_the_cell's_89_O": {"mean_change_from_the_perfect_film_of_the_11_within_4_Å_eV": -0.09, "greatest_eV": {"here": 0.78, "at_the_same_sites_in_the_perfect_film": 1.13}, "number_over_+0.8_eV": {"here": 0, "at_the_same_sites_in_the_perfect_film": 2}}, "mean_seconds_for_one_hole_on_16_vCPUs,_with_the_last_two_starting_from_r²SCAN's_orbitals": {"the start in PBEsol": 244, "r²SCAN": 307, "LAK": 398, "HSE06": 2831}, "run_times": ["r²SCAN ground state, with core levels and field gradients, in VASP, 2 runs (161 to 162 atoms): 352 to 473 s each on 16 vCPUs (AMD EPYC, Intel Xeon).", "single points with a core hole in r²SCAN, then LAK, then HSE06, in VASP, 3 runs (161 atoms): 2,646 to 4,556 s each on 16 vCPUs (AMD EPYC, Intel Xeon).", "LAK ground state, with core levels and field gradients, in VASP (161 atoms): 640 s on 16 vCPUs (AMD EPYC).", "HSE06 ground state, with core levels and field gradients, in VASP (161 atoms): 3,062 s on 16 vCPUs (AMD EPYC)."]}